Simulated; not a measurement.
{"formula": "Sr2ZnAsP", "space_group": "Cmc2_1", "property": "relaxed structure and formation energy", "method": {"name": "r²SCAN+rVV10", "program": "dft"}, "notes": ["A learned potential took the relaxation's first steps, and DFT finished it. No distortion of lower symmetry was looked for, except any that an order of spins or orbitals brings, so the crystal may be unstable against one.", "The hull is built from a list of measured and predicted phases of these elements, in the same method. Most of those were relaxed by a learned potential and then loosely by DFT, which in a few left the potential's cell as it was.", "A label such as Sr1 counts that element's sites, in the structure's order."], "caution": "Some of these results are doubtful; see the notes after them.", "values": {"formation_energy_eV_per_atom": -1.13, "energy_above_hull_meV_per_atom": 9, "cohesive_energy_eV_per_atom": 3.57, "band_gap_eV": 1.09, "gap_is_direct": true, "least_direct_gap_eV": 1.09, "density_g_per_cm3": 4.46, "volume_Å3_per_atom": 25.83, "magnetic_order": "none", "dimensions_of_bonding": 3, "is_polar": true, "nearest_neighbours_Å": {"Zn–As": 2.54, "Zn–P": 2.56, "Sr–As": 3.0}, "neighbours": {"Sr1": "1 As at 3.00 Å, 4 P (2 at 3.02 and 2 at 3.09 Å) and 2 Zn at 3.14 Å [1 more As at 3.67 Å]", "Sr2": "3 As (1 at 3.07 and 2 at 3.10 Å) and 2 P at 3.17 Å [distorted SrAs₃P₂ square pyramid]", "Zn": "2 As at 2.54 Å, 2 P at 2.56 and 2.80 Å and 2 Sr at 3.14 Å [ZnAs₂P₂ tetrahedron, angles 102 to 115°]", "As": "2 Zn at 2.54 Å (115° apart) and 4 Sr (1 at 3.00, 1 at 3.07 and 2 at 3.10 Å)", "P": "2 Zn at 2.56 and 2.80 Å and 6 Sr (2 at 3.02, 2 at 3.09 and 2 at 3.17 Å)"}, "shortest_distances_of_other_pairs_Å": {"Sr–Sr": 3.65}, "lowest_mixture_of_other_formulas": [{"formula": "Sr2ZnAs2", "space_group": "Ibam", "share_of_atoms": 0.5, "formation_energy_eV_per_atom": -1.158, "structure_is_by_analogy": true}, {"formula": "Sr2ZnP2", "space_group": "Cmc2_1", "share_of_atoms": 0.5, "formation_energy_eV_per_atom": -1.119, "structure_is_from": "Alexandria"}], "energy_above_that_mixture_meV_per_atom": 9}, "structure": {"cell": {"a": 4.272, "b": 16.475, "c": 7.34}, "sites": [["Sr", "4a", 0, 0.0316, 0], ["Sr", "4a", 0, 0.2026, 0.3164], ["Zn", "4a", 0, 0.4063, 0.1376], ["As", "4a", 0, 0.1667, 0.7267], ["P", "4a", 0, 0.4394, 0.7967]], "relaxed_in": "r²SCAN+rVV10", "before_relaxation": {"source": "a calculated one from the Open Quantum Materials Database", "space_group": "Cmc2_1", "cell": {"a": 4.286, "b": 16.528, "c": 7.439}, "sites": [["Sr", "4a", 0, 0.0324, 0], ["Sr", "4a", 0, 0.2021, 0.3227], ["Zn", "4a", 0, 0.4074, 0.1407], ["As", "4a", 0, 0.1674, 0.7282], ["P", "4a", 0, 0.4399, 0.7971]]}}, "notes_on_the_results": {"notes": ["Through its 1 As and 4 P, Sr1 shares edges with 6 Sr and 4 Zn, and corners with 11 Sr (Sr–As/P–Sr 112 to 146°) and 2 Zn. Through its 3 As and 2 P, Sr2 shares edges with 4 Sr and 3 Zn, and corners with 11 Sr (Sr–As/P–Sr 94 to 146°) and 4 Zn. Through its 2 As and 2 P, Zn shares edges with 7 Sr, and corners with 6 Sr and 4 Zn (Zn–As/P–Zn 115 to 127°).", "The formation energy is relative to fcc Sr (ferromagnetic in r²SCAN+rVV10, unlike the real metal; the moments lower that metal by about 8 meV per Sr atom), hcp Zn, grey As and black P (measured enthalpies usually start from red P or else from white P, which lies higher).", "Another structure of this formula, one from OQMD in space group Cmc2_1 too but with its atoms arranged differently, lies 9 meV per atom below the crystal. That structure has a formation energy of −1.139 eV per atom and 25.9 Å³ per atom, and is listed with 10 atoms in its primitive cell. On its own mesh of k-points, that structure's gap is 0.9 eV in r²SCAN+rVV10 (a full calculation, which looks between those k-points, may find it up to 1 eV narrower, or closed).", "No moments survive from a start with parallel spins.", "The band gap is direct, at Γ.", "At its size, the gap in r²SCAN+rVV10 is typically 20 to 40% too narrow, by our tests, and can be under half the real one."], "on_the_method": {"known_error": "On compounds with a large volume per atom in our tests, it missed measured formation enthalpies by 0.06 eV per atom and volumes by 1.7% on average. Its competing phases and elements may have used any of our builds. Put on one zero, their energies agreed within 0.13 meV per atom in nine of ten, but about one magnetic run in fifty ended in another state."}}, "run_times": {"relaxation_and_ground_state": ["The learned potential PET-MAD, first guess at the structure, which DFT may not use (10 atoms): 11 s on 4 vCPUs (Intel Xeon).", "r²SCAN+rVV10 single point, 2 runs (10 atoms): 17 s (40 k-points, spin-polarised) and 19 s (160 k-points) on 4 vCPUs (AMD EPYC).", "r²SCAN+rVV10 relaxation (10 atoms, 40 k-points, 5 steps): 20 s on 4 vCPUs (AMD EPYC).", "r²SCAN+rVV10 single point with band energies (10 atoms, 40 k-points, bands at 66 k-points): 9 s on 16 vCPUs (AMD EPYC).", "r²SCAN+rVV10 single point with band energies (10 atoms, 40 k-points, bands at 8 k-points): 12 s on 4 vCPUs (AMD EPYC).", "Together these used 7.7 vCPU-minutes."]}}